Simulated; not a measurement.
{"formula": "NiSbBO5", "space_group": "C2/c", "property": "dielectric response", "method": {"name": "r²SCAN+U (U = 2.4 eV on Ni) finite displacements for the vibrations and the Born charges, by forces and Berry phases, and HSE06 perturbation theory for the electronic permittivity, at 0 K, in its magnetic order", "program": "dft", "known_error": "In our tests of this method on magnetic insulators in which HSE06 gave a value, most of them with a U, the electronic permittivity was typically 5% from the measured one (12 crystals, whose mean errors reached 10%), and the static one typically 7% (15, many measured at room temperature, whose mean errors reached 21%)."}, "notes": ["Perturbation theory here doesn't take r²SCAN with spin, so the electronic permittivity is HSE06's, on the same structure.", "The indices and the reflectance, at normal incidence, hold well below the gap and above the vibrations, and the polarisability is by Clausius and Mossotti's relation. A single permittivity is a mean over directions, and the single index and the reflectance follow from the mean electronic permittivity. The principal indices are listed lowest first, and the birefringence is their spread.", "Tensors have x along a and y in the plane of a and b, and a Born tensor is that of the atom at its site's listed position, with a row for each direction of the field. An element's sites are numbered in the structure's order.", "The listed frequencies are harmonic, at Γ and transverse, with each degenerate set given once, and a negative one is imaginary. Stability away from Γ wasn't calculated.", "The values leave out spin–orbit coupling.", "The remaining notes are on the crystal's structure and ground state.", "In our tests on oxides of divalent Mn or Ni, the gap in r²SCAN with a U was mostly too narrow, by up to 1.8 eV.", "r²SCAN+U can choose the wrong magnetic order, or give one to a crystal that really has none."], "caution": "Some of these results are doubtful; see the notes after them.", "values": {"static_permittivity": null, "electronic_permittivity": 3.75, "ionic_permittivity": null, "refractive_index": 1.94, "principal_refractive_indices": [1.867, 1.966, 1.977], "birefringence": 0.11, "reflectance_below_the_gap": 0.102, "electronic_polarisability_Å3_per_formula_unit": 9.11, "static_permittivity_tensor": null, "electronic_permittivity_tensor": [[3.74, 0, 0.21], [0, 3.87, 0], [0.21, 0, 3.66]], "born_charges_e": [{"site": "Ni", "mean": 2.4, "tensor": [[2.43, 0, 0.43], [0, 2.69, 0], [0.53, 0, 2.07]]}, {"site": "Sb", "mean": 4.82, "tensor": [[4.83, -0.12, -0.19], [-0.16, 4.36, 0.28], [0.19, 0.46, 5.29]]}, {"site": "B", "mean": 2.77, "tensor": [[2.59, 0, 0.3], [0, 3.34, 0], [-0.61, 0, 2.36]]}, {"site": "O1", "mean": -2.07, "tensor": [[-1.57, 0, 0.67], [0, -2.09, 0], [0.49, 0, -2.55]]}, {"site": "O2", "mean": -1.98, "tensor": [[-2.12, 0.43, 0.18], [0.5, -2.11, -0.47], [0.22, -0.35, -1.7]]}, {"site": "O3", "mean": -1.98, "tensor": [[-2.02, -0.39, -0.79], [-0.21, -2.04, -0.34], [-0.52, -0.37, -1.89]]}], "infrared_active_frequencies_cm-1": [-66, 119, 156, 194, 231, 252, 318, 319, 325, 344, 379, 416, 426, 493, 539, 636, 656, 691, 694, 709, 826, 874, 884, 899], "permittivity_that_each_adds": null, "other_optical_frequencies_cm-1": [-73, 138, 196, 202, 224, 307, 360, 379, 416, 430, 432, 527, 638, 648, 654, 695, 703, 836, 842, 888, 952], "highest_polar_longitudinal_frequency_cm-1": 1036}, "structure": {"cell": {"a": 6.263, "b": 7.943, "c": 7.098, "beta": 115.38}, "sites": [["Ni", "4e", 0, 0.3529, 0.25], ["Sb", "4a", 0, 0, 0], ["B", "4e", 0, 0.6845, 0.25], ["O", "4e", 0, 0.1056, 0.25], ["O", "8f", 0.1238, 0.2095, 0.6563], ["O", "8f", 0.1633, 0.4361, 0.9086]], "relaxed_in": "r²SCAN+U (U = 2.4 eV on Ni)", "starting_structure": "a calculated one from the Alexandria database"}, "ground_state": {"method": "r²SCAN+U", "program": "dft", "energy_above_hull_meV_per_atom": 137, "magnetic_order": "antiferromagnetic"}, "notes_on_the_results": {"notes": ["Those differ slightly, which adds to the error of any difference between the runs, and can by itself fail a check.", "The static permittivity is too unsure to count as a result. A vibration at Γ is imaginary, at 73i cm⁻¹, so in r²SCAN+U the crystal would distort, unless zero-point motion or heat holds it. The ions' response holds only at a minimum. Moving the atoms along the vibration at 73i cm⁻¹ would lower the space group to P-1. From the electrons and the real vibrations alone, the static permittivity would be 9.06 along b, and from 9.66 to 13.8 in the plane of a and c, with a mean of 10.8. That leaves out a polar vibration that came out imaginary or at zero, so a real crystal's value may be far higher for a field along that vibration's dipole.", "The lowest optical vibration's kinetic energy is 80% Ni and 20% O, and the highest one's 56% B and 43% O.", "By site, the lowest vibration's kinetic energy is 80% Ni and 11% O2.", "The structure's symmetry forbids piezoelectricity.", "For comparison, the crystal was relaxed again and calculated wholly in PBEsol, with a U of 6.2 eV on Ni. Its volume there is 0.5% larger. Its gap on the k-mesh is then 2.82 eV. That gives a mean electronic permittivity of 4.29 and no firm static one, with the lowest vibration at 55i cm⁻¹. That relaxation, and any run in PBEsol with phonons or Berry phases, count in this record's times, but not in its values."]}, "run_times": {"this_property": ["r²SCAN+U finite-difference Γ-point phonons with their ground state (16 atoms, 63 k-points, spin-polarised): 13 min on 16 vCPUs (Intel Xeon).", "r²SCAN+U single point with Berry-phase polarisation, 7 runs (16 atoms, 100 k-points, spin-polarised): 49 to 56 s each on 4 vCPUs (Intel Xeon), summing to 6.2 min.", "r²SCAN+U single point with Berry-phase polarisation, 21 runs (16 atoms, 100 k-points, spin-polarised): 9 to 35 s each on 16 vCPUs, summing to 8.3 min.", "HSE06 single point (16 atoms, 18 k-points, spin-polarised): 2.2 min on 16 vCPUs (Intel Xeon).", "HSE06 DFPT permittivity and Born charges with their ground state (16 atoms, 18 k-points, further k-points of its own for the field's response, spin-polarised): 5.8 min on 16 vCPUs (Intel Xeon).", "PBEsol+U single point, 6 runs (16 atoms, spin-polarised): from 9 s (36 k-points, light settings) to 38 s (63 k-points) on 4 vCPUs (Intel Xeon), summing to 2.1 min.", "PBEsol+U single point (16 atoms, 294 k-points, spin-polarised): 35 s on 16 vCPUs (Intel Xeon).", "PBEsol+U search for the lowest filling of the orbitals, 2 runs (16 atoms, 18 k-points, spin-polarised, light settings): 13 to 36 s each on 4 vCPUs (Intel Xeon).", "PBEsol+U single point, 2 runs (16 atoms, spin-polarised): 2.6 min (36 k-points, light settings) and 4.7 min (63 k-points) on 4 vCPUs (Intel Xeon).", "PBEsol+U relaxation (16 atoms, 63 k-points, spin-polarised, 6 steps): 25 s on 16 vCPUs (Intel Xeon).", "PBEsol+U single point with band energies, 2 runs (16 atoms, 294 k-points, spin-polarised): 26 s (bands at 5 k-points) and 50 s (bands at 114 k-points) on 16 vCPUs (Intel Xeon).", "PBEsol+U DFPT Γ-point phonons, permittivity and Born charges with their ground state (16 atoms, 96 k-points, further k-points of its own for the field's response, spin-polarised): 2.8 min on 16 vCPUs (Intel Xeon).", "Together these used 10 vCPU-hours."]}}